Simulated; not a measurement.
{"formula": "GaAlAsP", "space_group": "R3m", "property": "electric field gradients and quadrupole couplings", "method": {"name": "r²SCAN", "program": "dft", "known_error": "In our tests on 74 crystals, 83 quadrupole couplings of various elements lay typically 10% from the measured ones, and within 25% four times in five, though small ones can be far off."}, "notes": ["The gradients are for atoms at rest. Vzz is the tensor's principal value of largest size. A coupling is the size of eQVzz/h, for the isotope's tabulated quadrupole moment Q (Stone, IAEA, INDC(NDS)-0833, 2021).", "The remaining notes are on the crystal's structure and ground state.", "The gap in r²SCAN is typically 20 to 30% too narrow, by our tests."], "values": {"sites": {"Ga": {"Vzz_1e21_V_per_m2": 0.56, "asymmetry": 0.0, "isotope": "69Ga", "quadrupole_coupling_size_MHz": 2.34, "highest_NQR_line_MHz": 1.17}, "Al": {"Vzz_1e21_V_per_m2": -0.26, "asymmetry": 0.0, "isotope": "27Al", "quadrupole_coupling_size_MHz": 0.911, "highest_NQR_line_MHz": 0.273}, "As": {"Vzz_1e21_V_per_m2": 6.59, "asymmetry": 0.0, "Vzz_axis": "along c (towards a neighbouring Ga)", "isotope": "75As", "quadrupole_coupling_size_MHz": 49.6, "highest_NQR_line_MHz": 24.8}, "P": {"Vzz_1e21_V_per_m2": -2.78, "asymmetry": 0.0}}}, "structure": {"cell": {"a": 3.937, "c": 19.294}, "sites": [["Ga", "3a", 0, 0, 0], ["Al", "3a", 0, 0, 0.4957], ["As", "3a", 0, 0, 0.8729], ["P", "3a", 0, 0, 0.3728]], "relaxed_in": "r²SCAN", "starting_structure": "a calculated one from the Alexandria database"}, "ground_state": {"method": "r²SCAN", "program": "dft", "energy_above_hull_meV_per_atom": 32, "magnetic_order": "none"}, "notes_on_the_results": {"notes": ["By Löwdin's projections, As's p orbital along the axis of Vzz holds 1.24 electrons, and the two across it 1.31 each on average. These counts move charge from anions to cations, so they compare only between sites with like neighbours, and to about 0.03 electron. In our tests an imbalance of under 0.2 electron followed the gradient poorly."]}, "run_times": {"this_property": ["r²SCAN single point with electric field gradients (4 atoms, 500 k-points): 6 s on 4 vCPUs (AMD EPYC).", "r²SCAN single point (4 atoms, 500 k-points): 6 s on 4 vCPUs (AMD EPYC).", "Together these used 48 vCPU-seconds."]}}